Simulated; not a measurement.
{"material": "amorphous Ge₃₄Sn₁₃Se₅₃", "family": "selector and phase-change alloys", "design": {"base": "Se", "second": "Ge", "second_percent": 34, "third": "Sn", "third_percent": 13, "fourth": null, "fourth_percent": 0}, "nominal_atomic_percent": {"Ge": 34.0, "Se": 53.0, "Sn": 13.0}, "method": "One cell of this glass, which learned potentials quenched from the melt and DFT then relaxed. One cell's values scatter about the glass's. The melts were cooled under a load, which was chosen to bring six trial glasses near their measured densities. So fast a quench leaves more disorder than a real glass has, and the composition may really crystallise or unmix. VASP then calculated the cells in r²SCAN+rVV10 at one k-point, without spin. A cell counts as relaxed if no force is over 0.15 eV/Å. A learned potential proposes how the ions follow a strain or a field, and directions in which it slides are pinned. That can leave one cell's modulus a fifth too high. The moduli are Voigt's averages, an upper bound. Neighbours are counted within 0.4 Å of the sum of their covalent radii but not across four-membered rings, and their means are over the atoms. The mean bond length averages each kind of bond's median. The formation energy is from the elements' crystals and molecules, whose runs had their own cutoff and k-meshes, with no correction. The electrons' responses are plain r²SCAN's. The spectrum is of independent electrons on a finer mesh, with the empty bands raised by HSE06's shift. Tauc's line is fitted where α is 100,000 to 400,000 per cm. The index is at 1550 nm, from that spectrum alone. The index leaves out the defects' absorption, below the Tauc gap or under 0.25 eV in r²SCAN. A nearly gapless cell's index can be a fifth from the others'.", "check_against_measurements": {"summary": "Against measurements on chalcogenide films and glasses, this method's mean error, and its root-mean-square error in a change, were: density 3% low and 4% (32 cases, and 1 with no value); Young's modulus 14% low and 20% (32 cases); index 7% high and 11% (18 cases); dielectric constant κ 4% high and 24% (8 cases, and 2 with no value); Tauc gap 22% low and 29% (27 cases). Over amorphous materials of all sorts, they were 1% high and 2% for 50 bond lengths, and 1% high and 13% for 53 coordination numbers. Between like materials the Tauc gap did no better than predicting no change. There were too few cases to judge dielectric constant κ. No formation energy or thermal conductivity was compared.", "properties": {"density": {"bar": "met", "least_change_taken_as_resolved": "10%"}, "Young's modulus": {"bar": "missed, with an error in a change of 20%, against a bar of 13% and 44% for predicting no change", "least_change_taken_as_resolved": "22%"}, "refractive index": {"bar": "missed, with an error in a change of 11%, against a bar of 3.5% and 22% for predicting no change", "least_change_taken_as_resolved": "13%"}, "mean bond length": {"bar": "missed, with an error in a change of 2.7% among films, against a bar of 2% and 22% for predicting no change", "least_change_taken_as_resolved": "4%"}, "mean coordination number": {"bar": "missed, with an error in a change of 13% (15% among films), against a bar of 10% and 69% for predicting no change", "least_change_taken_as_resolved": "17%"}}, "failed": {"Tauc gap, between like materials": "an error in a change of 29%, against a bar of 9% and 24% for predicting no change"}}, "atoms_in_the_cell": {"Ge": 34, "Se": 53, "Sn": 13}, "density_g_per_cm3": 4.951, "youngs_modulus_gpa": 28.704, "mean_coordination": 2.84, "mean_bond_length_angstrom": 2.563, "formation_energy_ev_per_atom": -0.203, "static_dielectric_constant": 23.261, "refractive_index": 3.329, "tauc_gap_ev": 1.136, "bulk_modulus_gpa": 21.306, "shear_modulus_gpa": 11.252, "electronic_dielectric_constant": 10.163, "hse06_gap_between_levels_at_gamma_ev": 1.208, "failures": [], "structure_from_the_learned_potential": {"cubic_cell_side_angstrom": 13.927, "positions_angstrom": {"Ge": [[2.694, 5.438, 2.944], [2.875, 0.092, 4.948], [5.745, 0.344, 11.863], [8.83, 10.876, 0.992], [10.274, 4.766, 5.546], [8.099, 4.587, 2.05], [0.12, 4.76, 8.629], [6.769, 11.561, 6.375], [4.36, 7.924, 1.206], [7.042, 10.151, 2.596], [1.464, 6.422, 13.597], [12.04, 13.429, 0.369], [10.575, 11.937, 11.395], [12.895, 13.173, 3.705], [0.904, 7.603, 5.743], [7.638, 7.1, 5.293], [0.815, 10.157, 3.921], [9.803, 12.227, 7.567], [3.515, 2.289, 9.926], [11.47, 9.448, 12.237], [4.561, 5.561, 9.984], [5.224, 1.519, 2.466], [2.658, 5.097, 8.308], [13.776, 4.273, 4.618], [11.055, 2.436, 2.896], [12.552, 6.134, 10.144], [7.302, 3.04, 9.551], [2.627, 12.344, 10.725], [13.611, 11.415, 0.085], [3.859, 9.562, 7.768], [11.912, 6.952, 12.424], [10.236, 8.879, 0.361], [13.738, 9.932, 11.172], [7.859, 0.242, 13.349]], "Se": [[2.487, 4.547, 0.704], [9.717, 6.479, 13.43], [5.694, 11.068, 4.351], [7.898, 7.939, 2.862], [5.734, 3.704, 1.63], [10.113, 7.318, 5.747], [0.442, 0.618, 5.233], [4.837, 11.999, 11.563], [4.502, 6.915, 3.344], [6.443, 4.927, 8.417], [6.273, 13.581, 1.35], [11.02, 0.405, 12.355], [10.384, 5.706, 9.137], [3.025, 6.655, 6.543], [13.15, 5.865, 0.232], [7.949, 13.589, 6.585], [11.439, 4.754, 3.238], [7.871, 11.667, 12.925], [5.193, 11.738, 8.104], [5.954, 1.473, 4.696], [7.832, 3.625, 11.78], [0.574, 6.431, 3.447], [12.885, 1.571, 1.527], [5.076, 10.164, 1.217], [9.047, 2.273, 1.676], [12.674, 11.008, 5.157], [0.528, 2.987, 11.813], [13.491, 8.181, 9.259], [9.078, 2.317, 8.198], [3.118, 2.877, 7.448], [12.54, 11.665, 9.752], [2.131, 10.374, 9.461], [10.358, 12.493, 1.933], [9.812, 9.0, 10.469], [2.673, 3.572, 4.276], [2.523, 11.448, 5.307], [5.521, 7.002, 13.301], [2.294, 0.207, 9.187], [5.761, 1.143, 9.482], [5.12, 7.996, 9.526], [3.844, 1.343, 12.839], [10.759, 1.279, 4.897], [8.359, 10.022, 7.209], [2.927, 0.832, 2.404], [12.978, 2.697, 8.124], [0.874, 12.048, 2.159], [11.799, 8.574, 2.094], [2.044, 8.439, 0.793], [7.925, 4.64, 4.581], [1.104, 12.978, 12.525], [1.926, 6.677, 11.342], [8.869, 12.838, 9.814], [13.196, 5.864, 6.579]], "Sn": [[3.524, 12.902, 0.455], [13.622, 0.871, 10.422], [3.696, 8.747, 11.724], [4.942, 4.228, 12.832], [8.292, 6.416, 10.94], [8.452, 0.223, 3.772], [11.395, 9.586, 8.27], [5.016, 4.006, 5.654], [7.27, 10.55, 9.836], [12.169, 3.23, 13.04], [0.489, 12.34, 6.904], [10.149, 9.426, 3.994], [10.881, 3.151, 9.894]]}}, "structure_relaxed_by_dft": {"cubic_cell_side_angstrom": 14.01, "positions_angstrom": {"Ge": [[2.704, 5.542, 2.942], [2.926, 0.021, 4.991], [5.788, 0.352, 11.896], [9.113, 10.995, 1.006], [10.412, 4.818, 5.472], [8.135, 4.676, 2.037], [0.128, 4.791, 8.664], [6.788, 11.581, 6.444], [4.465, 8.036, 1.172], [7.182, 10.329, 2.614], [1.494, 6.476, 13.686], [12.089, 13.535, 0.376], [10.62, 12.025, 11.555], [12.948, 13.335, 3.781], [0.918, 7.701, 5.788], [7.732, 7.199, 5.322], [0.723, 10.238, 3.94], [9.85, 12.194, 7.668], [3.491, 2.286, 9.969], [11.44, 9.388, 12.529], [4.675, 5.589, 9.958], [5.272, 1.573, 2.465], [2.675, 5.081, 8.367], [13.903, 4.34, 4.64], [11.08, 2.477, 2.874], [12.687, 6.16, 10.198], [7.262, 2.967, 9.594], [2.616, 12.422, 10.788], [13.654, 11.496, 0.131], [3.897, 9.622, 7.836], [11.958, 6.912, 12.48], [10.026, 8.633, 0.574], [13.694, 9.89, 11.361], [7.886, 0.277, 13.464]], "Se": [[2.499, 4.608, 0.735], [10.039, 5.641, 13.046], [5.73, 11.062, 4.422], [7.953, 8.053, 2.905], [5.791, 3.729, 1.544], [10.242, 7.38, 5.734], [0.513, 0.644, 5.302], [4.819, 12.088, 11.67], [4.549, 7.003, 3.312], [6.48, 4.852, 8.368], [6.249, 13.686, 1.348], [11.13, 0.451, 12.398], [10.538, 5.717, 9.086], [3.022, 6.752, 6.679], [13.274, 5.912, 0.218], [8.005, 13.602, 6.645], [11.562, 4.787, 3.133], [7.96, 11.793, 13.074], [5.227, 11.789, 8.197], [6.006, 1.531, 4.726], [7.577, 3.495, 11.858], [0.588, 6.538, 3.462], [12.943, 1.514, 1.605], [5.15, 10.279, 1.258], [9.051, 2.353, 1.677], [12.716, 11.068, 5.282], [0.635, 3.015, 11.747], [13.599, 8.243, 9.332], [9.138, 2.265, 8.36], [3.136, 2.879, 7.439], [12.586, 11.631, 9.89], [2.133, 10.464, 9.48], [10.354, 12.863, 1.953], [9.822, 8.987, 10.664], [2.661, 3.69, 4.311], [2.487, 11.491, 5.346], [5.595, 7.147, 13.298], [2.29, 0.188, 9.214], [5.719, 1.095, 9.47], [5.146, 8.029, 9.586], [3.848, 1.393, 12.811], [10.694, 1.469, 4.966], [8.364, 10.031, 7.327], [2.964, 0.909, 2.445], [13.035, 2.726, 8.143], [0.795, 12.218, 2.246], [11.935, 8.814, 2.134], [2.119, 8.502, 0.77], [7.998, 4.73, 4.594], [1.04, 13.077, 12.559], [1.956, 6.667, 11.421], [8.898, 12.838, 9.909], [13.319, 5.937, 6.615]], "Sn": [[3.5, 13.083, 0.419], [13.727, 0.858, 10.46], [3.664, 8.804, 11.78], [4.935, 4.327, 12.762], [8.526, 6.369, 10.954], [8.454, 0.274, 3.874], [11.418, 9.572, 8.432], [5.047, 4.063, 5.696], [7.301, 10.556, 9.987], [12.317, 3.276, 12.97], [0.487, 12.415, 6.996], [10.276, 9.542, 4.025], [11.012, 3.213, 9.95]]}}, "run_times": ["melt and quench on a learned NEP in LAMMPS, and an anneal on PET-MAD-S 1.6, 6 runs (100 atoms): 1,340 to 1,678 s each on 4 vCPUs (AMD EPYC).", "r²SCAN+rVV10 relaxation in VASP, 6 runs (100 atoms): 600 to 1,489 s each on 16 vCPUs (AMD EPYC).", "r²SCAN response to a field in VASP, 3 runs (100 atoms): 1,015 to 3,362 s each on 16 vCPUs (AMD EPYC, Intel Xeon).", "r²SCAN+rVV10 force constants in VASP, 3 runs (100 atoms): 338 to 654 s each on 16 vCPUs (AMD EPYC, Intel Xeon).", "r²SCAN+rVV10 elastic constants in VASP, 6 runs (100 atoms): 866 to 1,451 s each on 16 vCPUs (AMD EPYC).", "HSE06 levels in VASP, 4 runs (100 atoms): 188 to 211 s each on 16 vCPUs (AMD EPYC).", "r²SCAN optical spectrum in VASP, 4 runs (100 atoms): 448 to 596 s each on 16 vCPUs (AMD EPYC).", "r²SCAN response to a field in VASP, with no result: 98 s on 16 vCPUs (AMD EPYC)."]}